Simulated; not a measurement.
{"formula": "Ge0.875Zn0.125Se", "space_group": "Pnma", "property": "random alloy", "of": {"alloy": "Ge1-xZnxSe", "x": 0.125}, "method": {"name": "r²SCAN+rVV10 on a special quasirandom cell of 96 atoms, at 0 K and without the entropy of mixing; the gap is HSE06's without spin–orbit coupling, self-consistent on one k-point, plus what a dense mesh adds in the end members, and with degenerate band edges averaged", "program": "The DFT code, and icet 4.0 for the arrangement", "known_error": "In our tests on 150 semiconductors to which it gave 1 to 4 eV, HSE06 missed the measured gap by 0.3 eV on average, and was up to about 1 eV too narrow in ionic ones."}, "notes": ["A point with no name holds a band edge of an end member, and in the alloy may lie on a valley's slope.", "The distances are means over each shared site's 3 nearest atoms.", "The formation energy is relative to diamond Ge, hcp Zn and trigonal Se.", "Coordinates of k are in the reciprocal axes of the conventional cell."], "structure": {"cell": {"a": 11.099, "b": 3.814, "c": 4.561}, "sites": [[{"Ge": 0.875, "Zn": 0.125}, "4c", 0.1339, 0.25, 0.1328], ["Se", "4c", 0.3539, 0.25, 0.9925]], "relaxed_in": "r²SCAN+rVV10", "starting_structure": "one between the relaxed GeSe and ZnSe, both begun in the structure of GeSe, which is a measured one from the Crystallography Open Database"}, "values": {"band_gap_eV": 1.68, "band_gap_with_spin_orbit_eV": 1.66, "gap_type": "indirect", "valence_top_at": "Γ", "conduction_bottom_at": "near k = (0, 0.38, 0)", "least_direct_gap_eV": 1.73, "gaps_to_the_conduction_edge_at_other_points_eV": {"near k = (0, 0.31, 0.23)": 1.84}, "bowing_at_this_x_eV": null, "end_members_gaps_in_this_structure_eV": {"GeSe": 1.36}, "mixing_energy_meV_per_atom": 30.5, "interaction_parameter_eV_per_shared_site": 0.557, "formation_energy_eV_per_atom": -0.241, "density_g_per_cm3": 5.18, "volume_Å3_per_atom": 24.13, "volume_above_vegards_law_percent": 1.1, "mean_nearest_neighbour_distances_Å": {"Ge–Se": 2.56, "Zn–Se": 2.38}}, "ground_state": {"method": "r²SCAN+rVV10", "program": "dft", "energy_above_hull_meV_per_atom": 74}, "notes_on_the_results": {"notes": ["The gap with spin–orbit coupling is HSE06's, less the 0.02 eV that the coupling takes from r²SCAN+rVV10's gap in this cell.", "The bowing has no value, since the end members' structures differ too much. Taken as they stand, the gaps would give 0.25 eV.", "That figure is of the gap from Γ to near k = (0, 0.38, 0), which is 1.44 eV in GeSe and 3.58 in ZnSe.", "In the form that it relaxes to, ZnSe has a gap of 2.52 eV.", "ZnSe keeps this space group, but differs much from GeSe in its atoms' places or its cell's shape, and the mixing energy and Vegard's law are taken from that form.", "Among measured and predicted phases the hull is of GeSe (R-3m) and ZnSe (F-43m), and lies 44 meV per atom below those end members.", "The structure is the supercell's average, in GeSe's symmetry, and the atoms lie up to 0.81 Å from its sites. A learned potential took the relaxation's first steps, and DFT finished it.", "The GeSe on the hull lies 29 meV per atom below a measured form, which is in space group Pnma (COD 1528768)."]}, "run_times": {"this_property": ["r²SCAN+rVV10 single point (8 atoms, 50 k-points, spin-polarised): 8 s on 4 vCPUs (AMD EPYC 9R45).", "r²SCAN+rVV10 relaxation, 2 runs (8 atoms, 9 steps): 18 s (50 k-points) and 29 s (210 k-points) on 4 vCPUs.", "r²SCAN+rVV10 single point with band energies, 2 runs (8 atoms, 60 k-points): 6 s (bands at 11 k-points) and 15 s (bands at 84 k-points) on 4 vCPUs (Intel Xeon).", "The learned potential PET-MAD, first guess at the structure, which DFT may not use (8 atoms): 20 s on 4 vCPUs (AMD EPYC).", "r²SCAN+rVV10 single point, 6 runs (8 atoms): from 8 s (50 k-points, spin-polarised) to 13 s (96 k-points) on 4 vCPUs (AMD EPYC), summing to 65 s.", "r²SCAN+rVV10 relaxation, 4 runs (8 atoms): from 8 s (36 k-points, 2 steps) to 30 s (72 k-points, 15 steps) on 4 vCPUs (AMD EPYC), summing to 61 s.", "r²SCAN+rVV10 relaxation (96 atoms, 2×2×2 k-mesh, 7 steps): 3.9 min on 16 vCPUs (AMD EPYC).", "r²SCAN+rVV10 single point with band energies, 4 runs (8 atoms): from 6 s (48 k-points, bands at 4 k-points) to 14 s (48 k-points, bands at 87 k-points) on 4 vCPUs (AMD EPYC), summing to 34 s.", "r²SCAN+rVV10 single point with band energies (96 atoms, 1 k-point, bands at 5 k-points): 63 s on 16 vCPUs (AMD EPYC).", "The learned potential PET-MAD, relaxations of the shaken end members, with the choice of their supercell (96 atoms): 94 s on 4 vCPUs (AMD EPYC).", "HSE06 single point with band energies, 4 runs (8 atoms, bands at 6 k-points): from 18 s (108 k-points) to 20 s (12 k-points) on 16 vCPUs (AMD EPYC), summing to 74 s.", "icet and the learned potential PET-MAD, search for a special quasirandom structure, and its relaxation to start DFT from (96 atoms): 2.6 min on 4 vCPUs (AMD EPYC).", "r²SCAN+rVV10+SOC single point with band energies, 2 runs (8 atoms, 12 k-points, bands at 6 k-points): 14 s each on 4 vCPUs (AMD EPYC).", "r²SCAN+rVV10+SOC single point with band energies (96 atoms, 1 k-point, bands at 2 k-points): 3.6 min on 16 vCPUs (AMD EPYC).", "HSE06 single point with unfolded bands (96 atoms, 1 k-point, bands at 4 k-points): 57 min on 32 vCPUs (AMD EPYC).", "Together these used 34 vCPU-hours.", "Its runs, timed or not, include those on its pure end members."]}}